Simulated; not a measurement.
{"formula": "SrSnO3", "space_group": "Imma", "property": "point defect", "of": {"defect": "F on O's site", "site": ["O", "4e", 0, 0.25, 0.9268]}, "method": {"name": "r²SCAN supercell at one k-point, searched from several starting structures in PBEsol, corrected for its size, and set against HSE06's band edges, with the energies of the states that are stable or nearly so from a larger supercell of 130 atoms", "program": "VASP 6.6.1, with our DFT code for the band edges and the permittivity, and pydefect 0.10.1 for the correction", "known_error": "Twenty donors' levels were 0.15 eV from measured ones on average, but the seven deeper than 0.1 eV were 0.4 off and the worst 1.4; formation energies were 0.5 eV off for Schottky and Frenkel pairs, nearly all in halides, and a like calculation of neutral oxygen vacancies was 0.8 eV off; those tests had no larger supercell."}, "notes": ["Only the nearest neighbours are listed, so longer bonds may be left out. An element's sites are numbered in the order in which the structure lists them. HSE06 often makes so wide a gap too narrow, by a few tenths of an eV or, in the widest, by over 2 eV, so levels may lie further from one edge or both than is given, and one just inside the true gap may be missed. The edges' error also passes into the formation energies of charged states, and of those with a shallow or localised carrier.", "The remaining notes are on the crystal's structure and ground state.", "The gap in r²SCAN is typically 20 to 30% too narrow, by our tests."], "caution": "Some of these results are doubtful; see the notes after them.", "values": {"host_band_gap_eV": 3.47, "stable_charges": [1, 0], "further_charges_may_be_stable": true, "transition_levels": [{"charges": "+1/0", "above_valence_band_eV": 3.45, "below_conduction_band_eV": 0.02, "kind": "shallow donor"}], "formation_energy_with_fermi_level_at_valence_band_top_eV": {"+1": -2.17, "0": 1.28}, "formation_energy_with_fermi_level_in_mid_gap_eV": -0.43, "growth_for_these_energies": {"favours_the_defect": "most", "chemical_potentials_from_elements_at_0_K_eV": {"F": -4.37, "O": -2.8}, "in_equilibrium_with": ["elemental Sn", "solid SrF₂ from the Materials Project", "solid SnO₂ from the Materials Project"]}}, "structure": {"cell": {"a": 5.717, "b": 8.051, "c": 5.763}, "sites": [["Sr", "4e", 0, 0.25, 0.4927], ["Sn", "4a", 0, 0, 0], ["O", "4e", 0, 0.25, 0.9268], ["O", "8g", 0.25, 0.0402, 0.25]], "relaxed_in": "r²SCAN", "starting_structure": "a calculated one from the Materials Project"}, "ground_state": {"method": "r²SCAN", "program": "our DFT code", "energy_above_hull_meV_per_atom": 0, "magnetic_order": "none"}, "notes_on_the_results": {"notes": ["The perfect crystal gains by a distortion that a defect or a carrier set off in another calculation, so it is probably unstable at 0 K, and these numbers are for the undistorted form.", "Charges from +1 to −1 were calculated, in a supercell of 60 atoms whose images lie 9.9 Å apart. There, at one mean-value k-point, away from Γ, VASP relaxed 20 defect structures with PBEsol, and then, with r²SCAN, the best at each charge that the defect held. A relaxation stops, often at its first step in the second functional, once it is predicted to gain under 4 meV more in the first or 8 meV in the second, and that gain is counted. One that runs out of steps may have up to 50 meV left. The size correction (after Kumagai and Oba) uses a static permittivity of 13 to 22 by axis. Each of two sites of O had its own search through the charges. The numbers here are for the site O1, on which the defect costs least in r²SCAN, to within 0.05 eV, at a charge of +1.", "Aligned by the mean electrostatic potential, HSE06's valence-band top lies 0.81 eV below r²SCAN's, and its conduction-band bottom 0.08 eV above r²SCAN's, whose gap is 2.58 eV with the supercell's settings. These values leave out spin–orbit coupling, which hardly changes the ground state's gap. Unless it is said below, a deep level stays put while those edges move, so its depth changes by that edge's shift.", "With r²SCAN, VASP also relaxed the states that are stable or nearly so in a larger supercell, of 130 atoms whose images lie 12.7 Å apart, and corrected them likewise. That changed their energies by −0.05 eV at +1. The results include those changes, while the structures and any other state's energy are the first cell's. Counting from the valence-band top, the first cell alone gave (+1/0) shallow, about 0.017 eV from the conduction-band bottom by a hydrogen-like model.", "The level (+1/0) is shallow: no deeper state of its electron was found by a search that began in PBEsol, and a hydrogen-like model with a calculated band mass of 0.34 free-electron masses binds it by roughly 0.017 eV.", "At a charge of +1, it has 2 Sn at 2.18 Å and 3 Sr at 2.54 to 2.99 Å, where O had 2 Sn at 2.06 Å and 3 Sr at 2.50 to 2.90 Å.", "At a charge of −1 the extra electrons spread widely from each of the search's usual starting structures that settled in PBEsol, whose conduction band lies too low. So four distorted starting structures were relaxed again at a k-point where that band lies 1.22 eV higher. The lowest structure that kept those electrons localised was relaxed in r²SCAN at the usual k-point, but gave no such state there. A DX centre isn't ruled out.", "The levels on the other site are only for information, and are from r²SCAN's energies in the first supercell, counted from HSE06's valence-band top. On O2 it costs 0.01 eV less in mid-gap, and has (+1/0) shallow, about 0.017 eV from the conduction-band bottom by a hydrogen-like model.", "F₂ and O₂ are taken as no richer than at 1000 K and 1 bar, and all else is at 0 K. With the Fermi level less than 2.17 eV above the valence-band top its energy is below zero, so it would form until it had pushed the Fermi level back.", "Another form of this crystal is 4 meV per atom lower, so this one may be unstable to a distortion that this supercell can't hold."]}, "run_times": {"this_property": ["Our DFT code, r²SCAN single point (10 atoms, 4×4×4 k-mesh): 7 s on 4 vCPUs (AMD EPYC).", "Our DFT code, HSE06 single point with band energies (10 atoms, 4×4×4 k-mesh, bands at 1 k-point): 32 s on 16 vCPUs (AMD EPYC).", "Our DFT code, r²SCAN single point with band energies (10 atoms, 5×5×5 k-mesh, bands at 4 k-points): 8 s on 4 vCPUs (AMD EPYC).", "Our DFT code, r²SCAN DFPT Γ-point phonons, permittivity and Born charges with their ground state (10 atoms, 5×5×5 k-mesh, further k-points of its own for the field's response): 25 s on 16 vCPUs (AMD EPYC).", "pydefect, finite-size charge corrections, 21 runs: 2 to 3 s each on 4 vCPUs, summing to 47 s.", "Its runs, timed or not, include those on the perfect crystal, and any on an element, but not those behind its hull of competing phases."]}}